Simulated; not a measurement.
{"formula": "K2Li2ZrO4", "space_group": "C2/m", "property": "orbital make-up of the electronic states", "method": {"name": "r²SCAN, with Löwdin's projections of the states", "program": "our DFT code", "known_error": "In our tests on 61 crystals, our DFT code and VASP agreed within 0.05 eV on a centre and 1 point on a share nine times in ten, but another choice of orbitals often changes a share by 10 to 60% of itself, and typically moves a centre by 0.1 eV, or by 0.3 for an early metal's d and 0.7 for a metal's p."}, "notes": ["Our DFT code projects the states on free atoms' orbitals, made orthogonal by Löwdin's method, and our own script averages over energy, so counts and shares are approximate.", "A shell's centre is the mean energy of the middle 80% of its filled states, over all its element's atoms, and its marks are the means around their 10% and 90% points. Its count includes its share of the bonds, so a formally empty shell has one too.", "What a shell has below the lowest energy that is counted, as in the 2s bands of N, O and F, is left out, so its count can be short.", "Energies are from the valence-band top, and states are counted down to −12 eV, or −17 for K 3p. A shell may have gaps between its marks, so its centre is a mean and needn't be a level. Weight in a distant band can pull a mark far out, and the centre too.", "The shares of the highest filled and the lowest empty state are means over any states that are degenerate with them. Those within 0.3 eV can differ, since a flatter band nearby can outweigh that state.", "The rest of the states lies in shells that aren't named, such as most elements' outer s, or in no orbital, as between the atoms. Most metals' empty p shells aren't projected on, so their neighbours' counts and shares take in part of that weight.", "The remaining notes are on the crystal's structure and ground state.", "The gap in r²SCAN is typically 20 to 30% too narrow, by our tests."], "structure": {"cell": {"a": 12.031, "b": 3.292, "c": 6.265, "beta": 110.34}, "sites": [["K", "4i", 0.14, 0, 0.5624], ["Li", "4i", 0.3178, 0, 0.0172], ["Zr", "2a", 0, 0, 0], ["O", "4i", 0.1866, 0, 0.1373], ["O", "4i", 0.4834, 0, 0.209]], "relaxed_in": "r²SCAN", "starting_structure": "a calculated one from the Alexandria database"}, "values": {"filled_shells": {"K 3p": {"electrons_per_atom": 6.0, "centre_eV": -12.57, "lower_mark_eV": -13.0, "upper_mark_eV": -12.3}, "Zr 4d": {"electrons_per_atom": 1.8, "centre_eV": -2.45, "lower_mark_eV": -3.0, "upper_mark_eV": -1.4}, "O 2p": {"electrons_per_atom": 5.2, "centre_eV": -1.35, "lower_mark_eV": -2.7, "upper_mark_eV": -0.3}}, "shares_within_0.3_eV_of_the_valence_band_top_percent": {"O 2p": 96, "the rest": 3}, "shares_within_0.3_eV_of_the_conduction_band_bottom_percent": {"Zr 4d": 71, "O 2p": 14, "the rest": 15}, "shares_of_the_highest_filled_state_percent": {"O 2p": 97, "the rest": 3}, "shares_of_the_lowest_empty_state_percent": {"Zr 4d": 70, "O 2p": 13, "the rest": 18}}, "ground_state": {"method": "r²SCAN", "program": "our DFT code", "energy_above_hull_meV_per_atom": 1, "magnetic_order": "none"}, "notes_on_the_results": {"notes": ["The highest energy at which K 3p holds most of the states is −12.14 eV, and the next band begins 8.75 eV above that."]}, "run_times": {"this_property": ["Our DFT code, r²SCAN single point with density of states (9 atoms, 320 k-points, 3,240-point k-mesh for the density of states): 15 s on 16 vCPUs (AMD EPYC)."]}}